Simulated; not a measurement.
{"formula": "Ho2CdS4", "space_group": "Fd-3m", "property": "relaxed structure and formation energy", "method": {"name": "r²SCAN+rVV10", "program": "our DFT code", "known_error": "On compounds with a large volume per atom in our tests, it missed measured formation enthalpies by 0.06 eV per atom and volumes by 1.7% on average. Its competing phases and elements may have used any of our builds. Put on one zero, their energies agreed within 0.13 meV per atom in nine of ten, but about one magnetic run in fifty ended in another state."}, "notes": ["A learned potential took the relaxation's first steps, and DFT finished it. No distortion of lower symmetry was looked for, except any that an order of spins or orbitals brings, so the crystal may be unstable against one.", "The hull is built from a list of measured and predicted phases of these elements, in the same method. Most of those were relaxed by a learned potential and then loosely by DFT, which in a few left the potential's cell as it was.", "Ho is calculated as trivalent, with its 4f electrons held in the core, so their moment and levels are left out. Its PAW file is pslibrary's, regenerated with an added f projector that was set by agreement with VASP.", "Holding 4f in the core leaves false steps in formation energy from one lanthanide to the next. The energy above the hull mostly cancels these steps. A frozen 4f shell overstates the lanthanides' contraction. In our r²SCAN tests against measured cells, insulators' volumes were typically 2% too large with Pr or Nd and 1 to 2% too small with Dy to Tm, against 0.5% too large with Y, La or Lu.", "The gap in r²SCAN+rVV10 is typically 20 to 30% too narrow, by our tests."], "values": {"formation_energy_eV_per_atom": -1.96, "energy_above_hull_meV_per_atom": 4, "band_gap_eV": 1.5, "gap_is_direct": true, "least_direct_gap_eV": 1.5, "density_g_per_cm3": 5.47, "volume_Å3_per_atom": 24.74, "magnetic_order_without_4f_moments": "none", "dimensions_of_bonding": 3, "is_polar": false, "nearest_neighbours_Å": {"Cd–S": 2.55, "Ho–S": 2.71}, "neighbours": {"Ho": "6 S at 2.71 Å [HoS₆ octahedron, angles 87 to 93°]", "Cd": "4 S at 2.55 Å [CdS₄ tetrahedron]", "S": "1 Cd at 2.55 Å and 3 Ho at 2.71 Å"}, "shortest_distances_of_other_pairs_Å": {"Ho–Ho": 3.94}, "lowest_mixture_of_other_formulas": [{"formula": "Ho2S3", "space_group": "Pnma", "share_of_atoms": 0.714, "formation_energy_eV_per_atom": -2.435, "structure_is_from": "the Materials Project"}, {"formula": "CdS", "space_group": "P6_3mc", "share_of_atoms": 0.286, "formation_energy_eV_per_atom": -0.786, "structure_is_from": "the Materials Project"}], "energy_above_that_mixture_meV_per_atom": 4}, "measured": ["Measured: density 5.35 g/cm³ (spinel, calculated from lattice parameter).", "Measured: density 5.35 g/cm³ (spinel, X-ray density)."], "structure": {"origin_choice": 2, "cell": {"a": 11.147}, "sites": [["Ho", "16c", 0, 0, 0], ["Cd", "8b", 0.375, 0.375, 0.375], ["S", "32e", 0.243, 0.243, 0.243]], "relaxed_in": "r²SCAN+rVV10", "before_relaxation": {"source": "a calculated one from the Materials Project", "space_group": "Fd-3m", "origin_choice": 2, "cell": {"a": 11.201}, "sites": [["Ho", "16c", 0, 0, 0], ["Cd", "8b", 0.375, 0.375, 0.375], ["S", "32e", 0.2426, 0.2426, 0.2426]]}}, "notes_on_the_results": {"notes": ["Through its 6 S, Ho shares edges with 6 Ho, and corners with 6 Cd. Through its 4 S, Cd shares corners with 12 Ho.", "The formation energy is relative to hcp Ho (taken without spin, though weak 5d moments would lower that metal by about 20 meV per atom in r²SCAN with 4f frozen), hcp Cd and orthorhombic S₈.", "Learned potentials relaxed some other structures of this formula and put them higher, and DFT didn't calculate them. The nearest are in space groups Cm and I-4m2, and are estimated to lie about 60 and 110 meV per atom higher.", "The relaxed crystal is itself among the listed phases, one from the Materials Project, and the Materials Project or the COD lists a sample in its space group.", "No moments survive from a start with parallel spins.", "The band gap is direct, at Γ."]}, "run_times": {"relaxation_and_ground_state": ["Our DFT code, r²SCAN+rVV10 single point, 2 runs (14 atoms): 10 s (3×3×3 k-mesh, spin-polarised) and 14 s (5×5×5 k-mesh) on 4 vCPUs (AMD EPYC).", "Our DFT code, r²SCAN+rVV10 relaxation (14 atoms, 3×3×3 k-mesh, 4 steps): 10 s on 4 vCPUs (AMD EPYC).", "Our DFT code, r²SCAN+rVV10 single point with band energies, 2 runs (14 atoms, 3×3×3 k-mesh): 7 s (bands at 2 k-points) and 11 s (bands at 20 k-points) on 4 vCPUs (AMD EPYC).", "Together these used 3.5 vCPU-minutes."]}}